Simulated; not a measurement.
{"formula": "SrH2", "space_group": "Pnma", "property": "relaxed structure and ground state", "method": {"name": "BEEF-vdW", "program": "VASP 6.6.1", "in_general": "The crystal is relaxed with density functional theory in VASP, a plane-wave PAW code, using BEEF-vdW, a nonlocal van der Waals functional that was trained on molecules, solids and surfaces, with spin. DFT starts from a learned potential's guess (PET-MAD or PET-OMat) where that lies near the starting structure, and from the starting structure too where the guess goes far. A few collinear magnetic orders are tried wherever a moment survives, and the relaxation keeps the starting symmetry unless such an order lowers it. All this is at 0 K, for perfectly ordered crystals, without zero-point energy, spin–orbit coupling or a Hubbard U. VASP gives the energies, forces and stresses, and our own optimiser moves the atoms and the cell, with the stress corrected for the finite cutoff."}, "structure": {"cell": {"a": 6.431, "b": 3.889, "c": 7.374}, "sites": [["Sr", "4c", 0.2397, 0.25, 0.11], ["H", "4c", 0.356, 0.25, 0.4268], ["H", "4c", 0.4739, 0.25, 0.8257]], "relaxed_in": "BEEF-vdW", "starting_structure": "a measured one, of the deuterated compound, from the Crystallography Open Database", "before_relaxation": {"space_group": "Pnma", "cell": {"a": 6.361, "b": 3.857, "c": 7.303}, "sites": [["Sr", "4c", 0.2393, 0.25, 0.1105], ["H", "4c", 0.37, 0.25, 0.42], ["H", "4c", 0.45, 0.25, 0.83]]}}, "values": {"volume_Å3_per_atom": 15.37, "density_g_per_cm3": 3.23, "formation_energy_eV_per_atom": -0.575, "band_gap_eV": 3.53, "least_direct_gap_eV": 4.17, "magnetic_order": "none"}, "measured": ["Measured at 293 K: a = 6.361 Å, b = 3.857 Å and c = 7.303 Å (European Journal of Solid State and Inorganic Chemistry 33, 453, 1996; COD 4030810). That crystal had deuterium in place of hydrogen. The relaxed volume is 2.9% larger. In the measured cell, the relaxed fractional coordinates put every atom but H within 0.01 Å of its measured place, and every H within 0.16 Å."], "notes_on_the_results": {"notes": ["Relaxed SrH₂: space group Pnma, 12 atoms in the primitive cell, 15.37 Å³ per atom, 3.23 g/cm³", "Neighbours: Sr has 9 H at 2.45 to 2.86 Å. H1 has 4 Sr (3 at 2.45 and 1 at 2.48 Å). H2 has 5 Sr (1 at 2.58, 2 at 2.72 and 2 at 2.86 Å). The shortest Sr–Sr distance is 3.82 Å.", "DFT ends in this structure both from the starting structure and from a learned potential's guess.", "Formation energy: −0.575 eV per atom, from fcc Sr (space group Fm-3m) and H₂ molecules.", "Magnetism: no moments survive from a start with parallel spins.", "Band gap (BEEF-vdW): 3.53 eV, indirect, from Γ to a point near k = (0.43, 0.37, 0.01). The least direct gap is 4.17 eV, at a point near k = (0, 0, 0.29). Here k is in the reciprocal axes of the conventional cell."]}, "run_times": {"this_calculation": ["VASP, BEEF-vdW single point, 3 runs (12 atoms): from 35 s (108 k-points) to 48 s (45 k-points, spin-polarised, light settings) on 16 vCPUs, summing to 2.0 min.", "The learned potential PET-OMat, finite-difference Hessian to precondition DFT's relaxation, 2 runs (12 atoms): 8 to 10 s each on 4 vCPUs (Intel Xeon).", "VASP, BEEF-vdW relaxation, 2 runs (12 atoms): 99 s (45 k-points, 3 steps) and 1.7 min (24 k-points, 4 steps) on 16 vCPUs.", "VASP, BEEF-vdW single point with band energies (12 atoms, 54 k-points, bands at 160 k-points): 69 s on 16 vCPUs (Intel Xeon).", "Together these used 1.8 vCPU-hours."]}}